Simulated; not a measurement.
{"formula": "HgBeSe2", "space_group": "Pna2_1", "property": "lattice thermal conductivity", "of": {"temperature_K": 300}, "method": {"name": "the phonons' Boltzmann equation with three-phonon, four-phonon and isotope scattering, and wave-like tunnelling between branches, on forces from r²SCAN", "program": "The DFT code, phono3py 4.13 and FourPhonon 1.3, with our own scripts for the force constants", "known_error": "In our test of r²SCAN near 300 K on 44 crystals that are bonded in three dimensions, it lay typically 13% above single crystals' measured values and 50% above polycrystals', and one in ten was off by a factor of 2."}, "notes": ["Hg and Be are ordered here on sites with like surroundings, over which a real sample may mix them at random. The conductivity is the ordered model's. Scattering by disorder is left out, so the disordered alloy's may be several times lower, above all where it mixes unlike masses.", "The conductivity is a mean over directions, for the perfect lattice as it is at 0 K, whether or not that survives to this temperature.", "The force constants were fitted to the forces in 86 randomly displaced supercells, with Born charges found by perturbation theory with r²SCAN.", "The strongest bonds set the cubic forces' share, which says little of a loosely held atom.", "The carriers' medians are weighted by the heat that each mode carries, and that of the free path needn't be the product of the other two. These medians follow whichever modes still carry the heat, so more scattering can raise them.", "Branches are counted from the lowest at each wavevector.", "The phonons' mesh has 441 wavevectors, and a listed mode's share of the heat is that of all its equivalent wavevectors together. The modes nearest Γ also stand for the longer waves that the mesh misses, so their shares, and those of the lowest frequencies, depend on the mesh. The four-phonon rates are sampled at random, so the lifetime and share of a mode that is scattered mostly that way can be far off.", "Tunnelling between branches is in the conductivity, and is left out of the shares of the heat and of the medians.", "An element's sites are numbered in the order in which the structure lists them.", "Wavevectors q are in the reciprocal axes of the conventional cell.", "The values leave out spin–orbit coupling.", "The remaining notes are on the crystal's structure and ground state.", "The gap in r²SCAN is typically 20 to 30% too narrow, by our tests.", "With spin–orbit coupling a gap in r²SCAN is usually too narrow, so it needn't be nearer the real one than the gap without."], "caution": "Some of these results are doubtful; see the notes after them.", "values": {"conductivity_W_per_m_K": 1.3, "conductivity_by_axis_W_per_m_K": null, "isotopically_pure_conductivity_W_per_m_K": 1.3, "conductivity_in_100_nm_grains_W_per_m_K": 0.78, "frequency_below_which_heat_is_carried_in_100_nm_grains_cm-1": {"50%": 30, "90%": 148}, "percent_of_heat_by_the_lowest_three_branches_in_100_nm_grains": 52, "lattice_thermal_diffusivity_mm2_per_s": 0.77, "isochoric_heat_capacity_MJ_per_m3_K": 1.66, "heat_carriers": {"median_free_path_nm": 85, "median_speed_km_per_s": 1.7, "median_lifetime_ps": 42, "percent_of_heat_capacity_that_carries_half_the_heat": 0.21}, "frequency_below_which_heat_is_carried_cm-1": {"50%": 23, "90%": 113}, "percent_of_heat_by_frequency_cm-1": {"0 to 20": 44, "20 to 40": 31, "40 to 60": 11, "60 to 80": 0, "80 to 100": 1, "100 to 120": 3, "120 to 140": 3, "140 to 160": 1, "over 160": 5}, "percent_of_heat_by_branch": {"1": 31, "2": 26, "3": 14, "4": 1, "5": 2, "6": 1, "7 to 48": 25}, "modes_that_carry_the_most_heat": [{"branch": 3, "at": "q = (1/7, 0, 0)", "equivalent_wavevectors": 2, "frequency_cm-1": 25, "speed_km_per_s": 3.0, "lifetime_ps": 59, "percent_of_heat": 5.2}, {"branch": 2, "at": "q = (0, 1/7, 0)", "equivalent_wavevectors": 2, "frequency_cm-1": 12, "speed_km_per_s": 1.9, "lifetime_ps": 170, "percent_of_heat": 4.9}, {"branch": 3, "at": "q = (0, 1/7, 0)", "equivalent_wavevectors": 2, "frequency_cm-1": 23, "speed_km_per_s": 3.6, "lifetime_ps": 46, "percent_of_heat": 4.8}, {"branch": 1, "at": "q = (0, 1/7, 0)", "equivalent_wavevectors": 2, "frequency_cm-1": 11, "speed_km_per_s": 1.8, "lifetime_ps": 170, "percent_of_heat": 4.5}, {"branch": 1, "at": "q = (0, 1/7, 1/9)", "equivalent_wavevectors": 4, "frequency_cm-1": 15, "speed_km_per_s": 1.7, "lifetime_ps": 97, "percent_of_heat": 3.9}, {"branch": 1, "at": "q = (1/7, 0, 1/9)", "equivalent_wavevectors": 4, "frequency_cm-1": 17, "speed_km_per_s": 1.6, "lifetime_ps": 91, "percent_of_heat": 3.8}, {"branch": 1, "at": "q = (1/7, 0, 0)", "equivalent_wavevectors": 2, "frequency_cm-1": 13, "speed_km_per_s": 1.8, "lifetime_ps": 120, "percent_of_heat": 3.5}, {"branch": 2, "at": "q = (1/7, 0, 0)", "equivalent_wavevectors": 2, "frequency_cm-1": 14, "speed_km_per_s": 1.8, "lifetime_ps": 110, "percent_of_heat": 3.5}], "heat_capacity_weighted_anharmonic_linewidth_percent_of_frequency": 2.8, "cubic_forces_at_classical_thermal_displacements_percent_of_harmonic": 22, "four_phonon_percent_of_heat_carrying_phonons_scattering": 20, "tunnelling_percent_of_conductivity": 11}, "structure": {"cell": {"a": 6.797, "b": 8.027, "c": 6.567}, "sites": [["Hg", "4a", 0.0879, 0.1249, 0], ["Be", "4a", 0.0712, 0.6256, 0.0068], ["Se", "4a", 0.0536, 0.5962, 0.6653], ["Se", "4a", 0.1103, 0.1527, 0.5978]], "relaxed_in": "r²SCAN", "starting_structure": "a calculated one from the Alexandria database"}, "ground_state": {"method": "r²SCAN", "program": "dft", "energy_above_hull_meV_per_atom": 30, "magnetic_order": "none"}, "notes_on_the_results": {"notes": ["The values by direction aren't settled, since the mesh of phonons is too coarse for them.", "The conductivity would be 28% higher without four-phonon scattering, and unchanged in the relaxation-time approximation.", "Our own correction for the longest sound waves, which phono3py's mesh samples poorly, gives 20% of the conductivity.", "The grains' walls are taken to scatter every phonon. The conductivity in grains includes 0.14 W/(m K) of tunnelling, which was calculated again with the walls' scattering added to the modes' widths.", "Tunnelling isn't calculated again for the mean values without four-phonon scattering and with one isotope of each element, but is held at 0.14 W/(m K).", "By the fitted force constants, the lowest optical mode at Γ is 31 cm⁻¹, with 84% of its kinetic energy on Hg and 16% on Se (13% on Se2); and the lowest mode of the waves that double the cell, at q = (1/2, 0, 0), is 28 cm⁻¹, with 80% of its kinetic energy on Hg and 20% on Se (11% on Se2). Under 40 cm⁻¹ the fit can be off by tens of cm⁻¹, and can hide a weak instability. A mode can be low because its atoms are heavy, so these shares needn't show which atom is held most loosely.", "A separate calculation of its harmonic spectrum, by frozen waves, found no imaginary mode at its own wavevectors."]}, "run_times": {"this_property": ["Drawing of randomly displaced supercells: 2 s on 4 vCPUs (AMD EPYC).", "r²SCAN single point, 90 runs: from 9 s (48 atoms, 6 k-points) to 58 s (80 atoms, 9 k-points) on 16 vCPUs (AMD EPYC), summing to 33 min.", "r²SCAN DFPT permittivity and Born charges with their ground state (16 atoms, 72 k-points, further k-points of its own for the field's response): 77 s on 16 vCPUs (AMD EPYC).", "phono3py and FourPhonon, phonon Boltzmann transport with three-phonon scattering and randomly sampled four-phonon processes, after a fit of force constants to given forces (16 atoms, 441 three-phonon q-points): 2.8 min on 16 vCPUs (AMD EPYC).", "Together these used 9.8 vCPU-hours."]}}